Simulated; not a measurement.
{"formula": "Ba2CaB6O12", "space_group": "R-3c", "property": "infrared spectrum", "method": {"name": "r²SCAN, from the harmonic vibrations at Γ and the Born charges", "program": "dft", "known_error": "In our tests of r²SCAN on 200 measured infrared and Raman lines of 41 crystals, half of the frequencies were within 1.6% and nine in ten within 7%, soft ones worst, but no intensity was compared with a measurement."}, "notes": ["By symmetry, the optical modes are 10A1g + 21Eg, seen in Raman spectra alone; 10A2u + 20Eu, seen in infrared spectra alone; and 10A1u + 11A2g, seen in neither.", "Only a few kinds of bond are examined in naming a mode's motion, so it may also stretch others.", "The lines are at their harmonic, transverse frequencies. Stability away from Γ wasn't calculated. Intensities are areas, averaged over directions and for a mole of the formula as it's written. A relative one has the largest as 100, and is null where symmetry forbids the line. Brackets give the direction of the field that is absorbed. Only the main shares of the kinetic energy are given.", "The remaining notes are on the crystal's structure and ground state.", "The gap in r²SCAN is typically 20 to 30% too narrow, by our tests."], "structure": {"cell": {"a": 7.153, "c": 35.59}, "sites": [["Ba", "12c", 0, 0, 0.1462], ["Ca", "6a", 0, 0, 0.25], ["B", "36f", 0.0457, 0.2184, 0.4582], ["O", "36f", 0.0024, 0.2507, 0.7937], ["O", "36f", 0.0437, 0.2107, 0.5428]], "relaxed_in": "r²SCAN", "starting_structure": "a calculated one from the Materials Cloud three-dimensional crystals database, as copied in the data set Massive Atomic Diversity"}, "values": {"infrared_active_lines": 30, "strongest_line_cm-1": 1247, "its_intensity_km_per_mol": 5910, "total_intensity_km_per_mol": 16294, "highest_polar_longitudinal_frequency_cm-1": 1521, "lines": [{"frequency_cm-1": 37, "symmetry": "Eu (⊥ c)", "relative_intensity": 0, "raman_active": false, "kinetic_energy": "Ba 60%, O 30%"}, {"frequency_cm-1": 63, "symmetry": "Eg", "relative_intensity": null, "raman_active": true, "kinetic_energy": "O 45%, Ba 30%"}, {"frequency_cm-1": 84, "symmetry": "A2g", "relative_intensity": null, "raman_active": false, "kinetic_energy": "Ba 90%"}, {"frequency_cm-1": 87, "symmetry": "A1u", "relative_intensity": null, "raman_active": false, "kinetic_energy": "Ba 65%, O 26%"}, {"frequency_cm-1": 91, "symmetry": "A1g", "relative_intensity": null, "raman_active": true, "kinetic_energy": "Ba 98%"}, {"frequency_cm-1": 96, "symmetry": "Eg", "relative_intensity": null, "raman_active": true, "kinetic_energy": "Ba 73%, O 21%"}, {"frequency_cm-1": 105, "symmetry": "Eg", "relative_intensity": null, "raman_active": true, "kinetic_energy": "O 77%"}, {"frequency_cm-1": 108, "symmetry": "A2u (∥ c)", "relative_intensity": 2, "raman_active": false, "kinetic_energy": "O 48%, Ba 36%"}, {"frequency_cm-1": 110, "symmetry": "Eu (⊥ c)", "relative_intensity": 0, "raman_active": false, "kinetic_energy": "O 87%", "motion": "bends B₃O₆ groups"}, {"frequency_cm-1": 115, "symmetry": "A2g", "relative_intensity": null, "raman_active": false, "kinetic_energy": "O 74%, B 23%", "motion": "shifts B₃O₆ groups"}, {"frequency_cm-1": 118, "symmetry": "Eg", "relative_intensity": null, "raman_active": true, "kinetic_energy": "Ba 43%, O 41%"}, {"frequency_cm-1": 120, "symmetry": "Eu (⊥ c)", "relative_intensity": 5, "raman_active": false, "kinetic_energy": "Ba 47%, O 31%"}, {"frequency_cm-1": 130, "symmetry": "Eg", "relative_intensity": null, "raman_active": true, "kinetic_energy": "O 56%, Ba 34%"}, {"frequency_cm-1": 135, "symmetry": "Eu (⊥ c)", "relative_intensity": 0, "raman_active": false, "kinetic_energy": "O 50%, Ba 38%"}, {"frequency_cm-1": 139, "symmetry": "A1g", "relative_intensity": null, "raman_active": true, "kinetic_energy": "O 74%, B 26%", "motion": "shifts B₃O₆ groups"}, {"frequency_cm-1": 142, "symmetry": "Eg", "relative_intensity": null, "raman_active": true, "kinetic_energy": "O 73%"}, {"frequency_cm-1": 145, "symmetry": "A1u", "relative_intensity": null, "raman_active": false, "kinetic_energy": "O 50%, Ba 31%, B 18%"}, {"frequency_cm-1": 150, "symmetry": "Eu (⊥ c)", "relative_intensity": 0, "raman_active": false, "kinetic_energy": "O 88%", "motion": "bends B₃O₆ groups"}, {"frequency_cm-1": 171, "symmetry": "A2g", "relative_intensity": null, "raman_active": false, "kinetic_energy": "O 81%", "motion": "turns B₃O₆ groups"}, {"frequency_cm-1": 187, "symmetry": "A2g", "relative_intensity": null, "raman_active": false, "kinetic_energy": "O 54%, Ca 36%"}, {"frequency_cm-1": 189, "symmetry": "A1g", "relative_intensity": null, "raman_active": true, "kinetic_energy": "O 86%", "motion": "turns B₃O₆ groups"}, {"frequency_cm-1": 192, "symmetry": "A2u (∥ c)", "relative_intensity": 0, "raman_active": false, "kinetic_energy": "O 59%, Ca 24%"}, {"frequency_cm-1": 193, "symmetry": "Eu (⊥ c)", "relative_intensity": 0, "raman_active": false, "kinetic_energy": "O 89%", "motion": "turns B₃O₆ groups"}, {"frequency_cm-1": 208, "symmetry": "Eu (⊥ c)", "relative_intensity": 8, "raman_active": false, "kinetic_energy": "O 53%, Ca 40%"}, {"frequency_cm-1": 209, "symmetry": "Eg", "relative_intensity": null, "raman_active": true, "kinetic_energy": "O 51%, Ca 43%"}, {"frequency_cm-1": 213, "symmetry": "A2u (∥ c)", "relative_intensity": 1, "raman_active": false, "kinetic_energy": "O 84%", "motion": "turns B₃O₆ groups"}, {"frequency_cm-1": 221, "symmetry": "Eg", "relative_intensity": null, "raman_active": true, "kinetic_energy": "O 89%", "motion": "bends B₃O₆ groups"}, {"frequency_cm-1": 223, "symmetry": "A1u", "relative_intensity": null, "raman_active": false, "kinetic_energy": "O 84%, B 15%", "motion": "turns B₃O₆ groups"}, {"frequency_cm-1": 263, "symmetry": "Eu (⊥ c)", "relative_intensity": 3, "raman_active": false, "kinetic_energy": "O 60%, Ca 32%"}, {"frequency_cm-1": 272, "symmetry": "Eg", "relative_intensity": null, "raman_active": true, "kinetic_energy": "O 70%, Ca 24%"}, {"frequency_cm-1": 293, "symmetry": "A2u (∥ c)", "relative_intensity": 7, "raman_active": false, "kinetic_energy": "Ca 66%, O 32%"}, {"frequency_cm-1": 321, "symmetry": "A1u", "relative_intensity": null, "raman_active": false, "kinetic_energy": "O 92%", "motion": "bends B₃O₆ groups"}, {"frequency_cm-1": 322, "symmetry": "A1g", "relative_intensity": null, "raman_active": true, "kinetic_energy": "O 93%", "motion": "bends B₃O₆ groups"}, {"frequency_cm-1": 347, "symmetry": "A2g", "relative_intensity": null, "raman_active": false, "kinetic_energy": "Ca 52%, O 42%"}, {"frequency_cm-1": 401, "symmetry": "Eu (⊥ c)", "relative_intensity": 0, "raman_active": false, "kinetic_energy": "O 98%", "motion": "bends B₃O₆ groups"}, {"frequency_cm-1": 403, "symmetry": "Eu (⊥ c)", "relative_intensity": 7, "raman_active": false, "kinetic_energy": "O 96%", "motion": "bends B₃O₆ groups"}, {"frequency_cm-1": 404, "symmetry": "Eg", "relative_intensity": null, "raman_active": true, "kinetic_energy": "O 98%", "motion": "bends B₃O₆ groups"}, {"frequency_cm-1": 406, "symmetry": "Eg", "relative_intensity": null, "raman_active": true, "kinetic_energy": "O 96%", "motion": "bends B₃O₆ groups"}, {"frequency_cm-1": 484, "symmetry": "Eg", "relative_intensity": null, "raman_active": true, "kinetic_energy": "O 78%, B 21%", "motion": "bends B₃O₆ groups"}, {"frequency_cm-1": 487, "symmetry": "Eg", "relative_intensity": null, "raman_active": true, "kinetic_energy": "O 78%, B 20%", "motion": "bends B₃O₆ groups"}, {"frequency_cm-1": 487, "symmetry": "Eu (⊥ c)", "relative_intensity": 0, "raman_active": false, "kinetic_energy": "O 78%, B 22%", "motion": "bends B₃O₆ groups"}, {"frequency_cm-1": 490, "symmetry": "Eu (⊥ c)", "relative_intensity": 0, "raman_active": false, "kinetic_energy": "O 78%, B 21%", "motion": "bends B₃O₆ groups"}, {"frequency_cm-1": 601, "symmetry": "A2g", "relative_intensity": null, "raman_active": false, "kinetic_energy": "O 67%, B 33%", "motion": "bends B₃O₆ groups"}, {"frequency_cm-1": 605, "symmetry": "A1g", "relative_intensity": null, "raman_active": true, "kinetic_energy": "O 69%, B 31%", "motion": "bends B₃O₆ groups"}, {"frequency_cm-1": 607, "symmetry": "A2u (∥ c)", "relative_intensity": 0, "raman_active": false, "kinetic_energy": "O 69%, B 31%", "motion": "bends B₃O₆ groups"}, {"frequency_cm-1": 610, "symmetry": "A1u", "relative_intensity": null, "raman_active": false, "kinetic_energy": "O 70%, B 30%", "motion": "bends B₃O₆ groups"}, {"frequency_cm-1": 636, "symmetry": "A2g", "relative_intensity": null, "raman_active": false, "kinetic_energy": "O 73%, B 26%", "motion": "bends B₃O₆ groups"}, {"frequency_cm-1": 640, "symmetry": "A2u (∥ c)", "relative_intensity": 0, "raman_active": false, "kinetic_energy": "O 72%, B 28%", "motion": "bends B₃O₆ groups"}, {"frequency_cm-1": 642, "symmetry": "A1g", "relative_intensity": null, "raman_active": true, "kinetic_energy": "O 74%, B 26%", "motion": "bends B₃O₆ groups"}, {"frequency_cm-1": 647, "symmetry": "A1u", "relative_intensity": null, "raman_active": false, "kinetic_energy": "O 73%, B 27%", "motion": "bends B₃O₆ groups"}, {"frequency_cm-1": 678, "symmetry": "Eg", "relative_intensity": null, "raman_active": true, "kinetic_energy": "B 86%", "motion": "bends B₃O₆ groups"}, {"frequency_cm-1": 691, "symmetry": "Eg", "relative_intensity": null, "raman_active": true, "kinetic_energy": "B 85%, O 15%", "motion": "bends B₃O₆ groups"}, {"frequency_cm-1": 699, "symmetry": "Eu (⊥ c)", "relative_intensity": 0, "raman_active": false, "kinetic_energy": "B 85%, O 15%", "motion": "bends B₃O₆ groups"}, {"frequency_cm-1": 705, "symmetry": "A2u (∥ c)", "relative_intensity": 14, "raman_active": false, "kinetic_energy": "B 72%, O 28%", "motion": "bends B₃O₆ groups"}, {"frequency_cm-1": 709, "symmetry": "Eu (⊥ c)", "relative_intensity": 0, "raman_active": false, "kinetic_energy": "B 83%, O 17%", "motion": "bends B₃O₆ groups"}, {"frequency_cm-1": 740, "symmetry": "A1u", "relative_intensity": null, "raman_active": false, "kinetic_energy": "B 68%, O 32%", "motion": "bends B₃O₆ groups"}, {"frequency_cm-1": 753, "symmetry": "A1g", "relative_intensity": null, "raman_active": true, "kinetic_energy": "B 68%, O 32%", "motion": "bends B₃O₆ groups"}, {"frequency_cm-1": 763, "symmetry": "A2g", "relative_intensity": null, "raman_active": false, "kinetic_energy": "B 67%, O 33%", "motion": "bends B₃O₆ groups"}, {"frequency_cm-1": 779, "symmetry": "A2u (∥ c)", "relative_intensity": 0, "raman_active": false, "kinetic_energy": "O 100%", "motion": "stretches B–O symmetrically"}, {"frequency_cm-1": 780, "symmetry": "A1u", "relative_intensity": null, "raman_active": false, "kinetic_energy": "O 100%", "motion": "stretches B–O symmetrically"}, {"frequency_cm-1": 780, "symmetry": "A2g", "relative_intensity": null, "raman_active": false, "kinetic_energy": "O 98%"}, {"frequency_cm-1": 781, "symmetry": "A1g", "relative_intensity": null, "raman_active": true, "kinetic_energy": "O 98%"}, {"frequency_cm-1": 965, "symmetry": "Eu (⊥ c)", "relative_intensity": 4, "raman_active": false, "kinetic_energy": "O 84%, B 16%", "motion": "stretches B–O"}, {"frequency_cm-1": 966, "symmetry": "Eu (⊥ c)", "relative_intensity": 0, "raman_active": false, "kinetic_energy": "O 86%", "motion": "stretches B–O"}, {"frequency_cm-1": 971, "symmetry": "Eg", "relative_intensity": null, "raman_active": true, "kinetic_energy": "O 85%, B 15%", "motion": "stretches B–O"}, {"frequency_cm-1": 972, "symmetry": "Eg", "relative_intensity": null, "raman_active": true, "kinetic_energy": "O 87%", "motion": "stretches B–O"}, {"frequency_cm-1": 1116, "symmetry": "A2g", "relative_intensity": null, "raman_active": false, "kinetic_energy": "B 52%, O 48%", "motion": "stretches B–O antisymmetrically"}, {"frequency_cm-1": 1116, "symmetry": "A1g", "relative_intensity": null, "raman_active": true, "kinetic_energy": "B 52%, O 48%", "motion": "stretches B–O antisymmetrically"}, {"frequency_cm-1": 1117, "symmetry": "A2u (∥ c)", "relative_intensity": 0, "raman_active": false, "kinetic_energy": "B 52%, O 48%", "motion": "stretches B–O antisymmetrically"}, {"frequency_cm-1": 1117, "symmetry": "A1u", "relative_intensity": null, "raman_active": false, "kinetic_energy": "B 52%, O 48%", "motion": "stretches B–O antisymmetrically"}, {"frequency_cm-1": 1225, "symmetry": "Eg", "relative_intensity": null, "raman_active": true, "kinetic_energy": "B 66%, O 34%", "motion": "stretches B–O"}, {"frequency_cm-1": 1238, "symmetry": "Eg", "relative_intensity": null, "raman_active": true, "kinetic_energy": "B 67%, O 33%", "motion": "stretches B–O"}, {"frequency_cm-1": 1247, "symmetry": "Eu (⊥ c)", "relative_intensity": 100, "raman_active": false, "kinetic_energy": "B 65%, O 34%", "motion": "stretches B–O"}, {"frequency_cm-1": 1262, "symmetry": "Eu (⊥ c)", "relative_intensity": 9, "raman_active": false, "kinetic_energy": "B 67%, O 33%", "motion": "stretches B–O"}, {"frequency_cm-1": 1408, "symmetry": "Eu (⊥ c)", "relative_intensity": 79, "raman_active": false, "kinetic_energy": "B 72%, O 28%", "motion": "stretches B–O"}, {"frequency_cm-1": 1415, "symmetry": "Eu (⊥ c)", "relative_intensity": 32, "raman_active": false, "kinetic_energy": "B 72%, O 28%", "motion": "stretches B–O"}, {"frequency_cm-1": 1419, "symmetry": "Eg", "relative_intensity": null, "raman_active": true, "kinetic_energy": "B 72%, O 28%", "motion": "stretches B–O"}, {"frequency_cm-1": 1426, "symmetry": "Eg", "relative_intensity": null, "raman_active": true, "kinetic_energy": "B 72%, O 28%", "motion": "stretches B–O"}, {"frequency_cm-1": 1508, "symmetry": "A2u (∥ c)", "relative_intensity": 0, "raman_active": false, "kinetic_energy": "B 75%, O 25%", "motion": "stretches B–O"}, {"frequency_cm-1": 1526, "symmetry": "A1u", "relative_intensity": null, "raman_active": false, "kinetic_energy": "B 75%, O 25%", "motion": "stretches B–O"}, {"frequency_cm-1": 1529, "symmetry": "A2g", "relative_intensity": null, "raman_active": false, "kinetic_energy": "B 75%, O 25%", "motion": "stretches B–O"}, {"frequency_cm-1": 1539, "symmetry": "A1g", "relative_intensity": null, "raman_active": true, "kinetic_energy": "B 75%, O 25%", "motion": "stretches B–O"}]}, "ground_state": {"method": "r²SCAN", "program": "dft", "energy_above_hull_meV_per_atom": 0, "magnetic_order": "none"}, "notes_on_the_results": {"notes": ["The Born charges, as means over directions and each element's atoms, are 2.66 for Ba, 2.45 for Ca, 2.07 for B and −1.68 for O. A line's dipole needn't follow from the mean Born charges, since their principal values run from 0.82 to 3.11 for B and from −2.65 to −0.71 for O."]}, "run_times": {"this_property": ["r²SCAN DFPT Γ-point phonons, permittivity and Born charges with their ground state (42 atoms, 25 k-points, further k-points of its own for the field's response): 82 s on 16 vCPUs (AMD EPYC)."]}}